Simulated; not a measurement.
{"formula": "Ti6Mn5Ru", "space_group": "Immm", "property": "plasma frequency and Fermi velocity", "method": {"name": "r²SCAN", "program": "The DFT code and BoltzTraP2 26.3.1", "known_error": "In our tests on 28 metals, its plasma frequencies missed the measured ones by 13% in the median and were mostly too high, most of all in the magnets Fe and FeSn, at 1.7 and 2.6 times the measured."}, "notes": ["BoltzTraP2 interpolated the bands from 560 irreducible k-points. The sums over the Fermi surface are at 300 K, without spin–orbit coupling. The plasma frequency is Drude's, unscreened. All electrons are taken to have one mean free path λ, which isn't calculated. Correlations that make electrons heavier are left out.", "These are the figures of the magnetic order that is given, and can change much with that order.", "The remaining notes are on the crystal's structure and ground state.", "r²SCAN can give a metal moments that are too large, or that the real one lacks, and can choose the wrong order."], "values": {"plasma_frequency_eV": 4.3, "rms_fermi_velocity_1e5_m_per_s": 3.55, "resistivity_times_mean_free_path_1e-16_ohm_m2": 10.5, "lowest_plasma_frequency_eV": 4.0, "highest_plasma_frequency_eV": 4.79, "resistivity_times_mean_free_path_along_best_axis_1e-16_ohm_m2": 8.18, "resistivity_times_mean_free_path_along_worst_axis_1e-16_ohm_m2": 12.5, "spin_polarisation_of_current_percent": -24}, "structure": {"cell": {"a": 4.275, "b": 6.084, "c": 12.891}, "sites": [["Ti", "4g", 0, 0.2499, 0], ["Ti", "8l", 0, 0.2499, 0.3335], ["Mn", "2b", 0, 0.5, 0.5], ["Mn", "4i", 0, 0, 0.1663], ["Mn", "4j", 0.5, 0, 0.3293], ["Ru", "2c", 0.5, 0.5, 0]], "relaxed_in": "r²SCAN", "starting_structure": "a calculated one from the Alexandria database"}, "ground_state": {"method": "r²SCAN", "program": "dft", "energy_above_hull_meV_per_atom": 3, "magnetic_order": "ferrimagnetic"}, "notes_on_the_results": {"notes": ["The plasma frequency is 4.79 eV along b, 4.08 along c and 4.00 along a, with a root mean square of 4.30.", "The resistivity times λ is 8.18 × 10⁻¹⁶ Ω m² along b, 12.1 along c and 12.5 along a, with a harmonic mean of 10.5.", "The mean plasma frequency is 2.65 eV for the majority spin and 3.39 eV for the minority spin, which add in squares. In these sums the two spins have 0.12 and 0.66 states per eV and atom, with root-mean-square velocities of 5.51 and 3.05 × 10⁵ m/s. With one relaxation time, the current's spin polarisation is 24%, in favour of the minority spin."]}, "run_times": {"this_property": ["r²SCAN single point with band energies, 6 runs (12 atoms, 540 k-points, spin-polarised): from 24 s (bands at 93 k-points) to 49 s (bands at 320 k-points) on 16 vCPUs (AMD EPYC), summing to 3.9 min.", "BoltzTraP2, band interpolation and Boltzmann transport, 3 runs (12 atoms, 20 bands): from 8 s (192 irreducible k-points) to 13 s (560 irreducible k-points) on 4 vCPUs (AMD EPYC), summing to 34 s.", "Together these used 64 vCPU-minutes."]}}